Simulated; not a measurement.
{"property": "binding of a point defect to a dislocation", "host": "ZnSe", "host_structure": "zinc-blende", "dislocation": "30° Shockley partial", "burgers_vector": "1/6⟨112⟩, 2.31 Å long", "line": "⟨110⟩", "glide_plane": "{111}", "core": "Zn core", "form": "glide set, unreconstructed", "defect": "F in place of Se", "series": ["Substitutes for Se, and its vacancy, at the 30° Shockley partial (Zn core) in ZnSe, by defect", "F in place of Se at the dislocations of ZnSe, by dislocation"], "definition": "The defect's energy in the perfect crystal less that at its best place found at the core, each over the same cell without it, so that a positive value means attraction. The defect is defined by the atoms added and removed, and may take any shape. The main value has the Fermi level at the middle of each method's own gap, and on each side the charge that HSE06 makes stable there, among those found. The cores' own bands keep their filling.", "cell": "A periodic cell of 576 atoms, 16.0 Å long along the line, has two straight dislocations of opposite sign, joined by a ribbon of intrinsic stacking fault. Each lies 19 Å from the nearest other, and the cell was strained to cancel its mean stress, except along the line. The two cores are chemically unlike, and can carry opposite charges, which shifts each one's electrostatic potential. One dislocation takes the defect.", "method": "Plane-wave PAW DFT in our DFT code, at 0 K, with no vibrations or spin–orbit coupling. Every run has a cutoff of 330 eV (the middle of its fade, and below the program's default for many elements), with our DFT code's larger frozen core for Se, and Gaussian smearing of 0.01 eV. r²SCAN relaxed the structures, at its own lattice. The values in HSE06 and a dielectric-dependent r²SCAN hybrid (15.6% exact exchange, which is 1/ε∞ in r²SCAN) are single points on those. Each supercell's energy follows our DFT code's search for lower electronic states, magnetic ones included. The reference is a perfect supercell of 576 atoms with the same length along the line. Forces are under 0.02 eV/Å, at the k-point (¼, ¼, ¼). Charged cells have Kumagai and Oba's correction, with r²SCAN's static permittivity (a mean of 9.5), and the two cells are aligned by the potential at the atoms farthest from the cores. A charge counts only where our own test finds its carriers bound to the defect, and not spread through the cell or along a core. A carrier that only a hybrid's own relaxation would trap is missed.", "search": "At the core the learned potential PET-MAD made 57 relaxations, from unlike sites and from random leaps. At each charge of the main search another learned potential relaxed 37 starts. DFT relaxed 27 structures: the lowest of those and some sites picked for their strain or bonding, and at other charges its own lowest and some with a bond opened. The perfect crystal was searched likewise, with 15 in DFT.", "known_errors": "This kind of calculation missed its small check against measurements. In Si, r²SCAN binds neutral O 44% and neutral B 90% more strongly than measured, and neutral Au 53% more weakly, though measurements average over sites. A weaker check of sites, mostly against images of nitride alloys, passed with 9 of 10: in eight cases in GaN, AlN and diamond (four from one experiment) r²SCAN puts the solute on the observed side of the core, as its size alone would, and in GaN it picks the dislocation that gathers more Al, but not the one that gathers more Mg. Binding energies in other hosts, and the charge levels, are unchecked. In 15 repeats, a cell with 1.8 times the atoms changed r²SCAN's binding by 0.025 eV (3%) on average, and by up to 0.08 eV (20%) for a charged dopant in GaAs. In 5, a longer line changed it by 0.016 eV (1%) on average. In 29 random cases, two searches from different seeds, one twice as wide and neither with exchanges of atoms, gave main values within 0.05 eV in 25. For a vacancy and an interstitial in SiC they differed by 0.6 and 0.7 eV (19 and 66%). In 6 cases the energy at some charge differed by over 0.1 eV, so the other charges and the levels are less sure. On 67 bindings in 14 semiconductors, r²SCAN in VASP differed by 0.024 eV (2%) on average, and at most by 0.18 eV (43%), for Cu in InP. That leaves out five in which VASP ended in another spin state, and those in which it gave no value. In 58 tests of r²SCAN, PBEsol and RPBE on small cells, these settings gave forces within 0.5% of those at 600 eV with the default cores.", "doubts": ["A charged defect's binding here includes the electrostatic potential of a charged line, which depends on the distance to the other core, and in a real crystal on its screening.", "Some of these results are doubtful; see the notes after them."], "charge": {"at_the_core": 1, "in_the_perfect_crystal": 1}, "binding_energy_eV": {"r²SCAN": -0.03, "HSE06": -0.07, "dielectric-dependent r²SCAN hybrid": -0.05}, "agreement": "At least one is within 0.03 eV of zero, so the sign is unsure. They span 0.04 eV, or 80% of their mean size.", "by_charge": {"+1": {"r²SCAN at the core": "2 Zn at 1.97–2.00 Å, 0.0 μB", "r²SCAN in the perfect crystal": "2 Zn at 2.01–2.02 Å, 0.0 μB", "binding_eV": {"r²SCAN": -0.03, "HSE06": -0.07}}, "0": {"r²SCAN at the core": "3 Zn at 2.04–2.53 Å, 1.0 μB", "r²SCAN in the perfect crystal": "2 Zn at 2.02 Å, 1.0 μB, and metastable, as freeing carriers to a band gains 0.20 eV"}, "−1": {"r²SCAN at the core": "2 Zn at 1.95–1.97 Å, 0.0 μB", "r²SCAN in the perfect crystal": "2 Zn at 1.97 Å, 0.0 μB", "binding_eV": {"r²SCAN": 1.39, "HSE06": 1.42}}, "−2": {"r²SCAN at the core": "2 Zn at 1.93–1.96 Å, 1.0 μB, but not stable while the clean core is neutral, so the core itself may hold these carriers", "r²SCAN in the perfect crystal": "not calculated"}, "−3": {"r²SCAN at the core": "2 Zn at 1.92–1.95 Å, 0.0 μB, but not stable while the clean core is neutral, so the core itself may hold these carriers", "r²SCAN in the perfect crystal": "leaves electrons in a band"}}, "charge_levels": {"about": "Transitions between the charges that count, in eV above the perfect crystal's valence edge, so with no shallow, hydrogen-like ones. HSE06 has only the charges that r²SCAN makes stable, or nearly so, in or near its gap, at the core or in the crystal. The core's are given only within the window in which the clean core stays neutral, as judged by the clean array's bands and by opening or forming a bond to trap two carriers, with like trials of one.", "r²SCAN": {"crystal's_gap": 1.88, "in_the_perfect_crystal": {"+1/−1": 1.63}, "window": [0.57, 1.56], "at_the_core": {"+1/−1": 0.92}, "binding_eV_with_the_Fermi_level_at_the_window's_ends": [-0.03, 1.25]}, "HSE06": {"crystal's_gap": 2.42, "in_the_perfect_crystal": {"+1/−1": 2.08}, "window": [0.62, 2.0], "at_the_core": {"+1/−1": 1.34}, "binding_eV_with_the_Fermi_level_at_the_window's_ends": [-0.07, 1.25]}}, "by_place": {"about": "r²SCAN's binding at each unlike place that it relaxed, with the charge +1 there and in the perfect crystal.", "columns": ["x from the core's middle (Å)", "y", "the clean site's volume (% over the crystal's)", "nearest atoms", "binding (eV)"], "rows": [[-9.8, 9.2, 0.0, "2 Zn at 2.02 Å", -0.01, "between the dislocations"], [3.2, 2.0, 0.2, "2 Zn at 1.97–2.00 Å", -0.03], [-5.2, -0.6, 0.1, "2 Zn at 1.98–2.03 Å", -0.09], [-0.2, -3.8, 3.8, "2 Zn at 1.99 Å", -0.12], [-3.2, 2.8, -0.6, "2 Zn at 1.97–2.01 Å", -0.14], [0.0, 2.2, -1.7, "2 Zn at 1.94–2.09 Å", -0.15], [-1.9, -0.5, 2.4, "2 Zn at 1.91–2.03 Å", -0.23]]}, "structures_in_r²SCAN": {"about": "Of the main states. Atoms are given in Å from the guest, with z along the line, and at the core y normal to {111}. The crystal's nearest neighbours are 2.45 Å apart. A Löwdin charge depends on its basis, and suits only a comparison of the two places.", "clean_core": {"period_ang": 4.01, "in_8.01_ang_of_line": {"rings_of_3_4_5_or_7_atoms": {}, "atoms_without_their_four_usual_neighbours": {"Zn bonded to 3 Se": 2}}, "shortest_and_longest_bonds_ang": {"Zn–Se": [2.36, 2.52]}, "least_and_greatest_bond_angle_deg": [94, 125]}, "at_the_core": {"ang_from_the_core's_middle": 3.8, "side": "the extra half-plane's (compressed)", "clean_site's_Voronoi_volume_percent_over_the_crystal's": 0.2, "clean_site's_neighbours": {"Zn": 4}, "electron's_potential_energy_at_the_clean_site_over_the_far_atoms'_eV": -0.31, "nearest_atoms": "2 Zn at 1.97–2.00 Å", "ang_off_its_site": 0.75, "host_atoms_that_moved_over_0.3_bonds": 0, "Lowdin_charge_e": -0.75, "moment_added_to_the_cell_muB": 0.0, "charge_correction_eV": 0.08, "atoms": ["F 0.00 0.00 0.00", "Zn -0.02 -1.97 0.10", "Zn -0.84 1.17 -1.39", "Zn 2.93 1.40 0.44", "Se -3.18 0.53 -1.07", "Se 0.22 0.37 -3.43", "Se 2.22 -2.85 0.23", "Se -1.25 -2.91 -1.84", "Zn -1.16 1.56 3.16", "Se -1.17 -2.80 2.17", "Se -0.85 3.60 -1.25", "Zn -3.26 -1.84 -1.19", "Se 3.63 0.38 -1.59", "Zn 0.03 -2.04 -3.80", "Se 3.57 0.38 2.48", "Zn 3.45 -2.09 -1.75"]}, "in_the_perfect_crystal": {"nearest_atoms": "2 Zn at 2.01–2.02 Å", "ang_off_its_site": 0.64, "host_atoms_that_moved_over_0.3_bonds": 0, "Lowdin_charge_e": -0.75, "moment_added_to_the_cell_muB": 0.0, "charge_correction_eV": 0.08, "atoms": ["F 0.00 0.00 0.00", "Zn -1.26 0.48 1.50", "Zn 1.93 0.48 -0.33", "Zn -0.26 -3.33 -0.45", "Zn -1.66 0.63 -2.88", "Se -0.23 -0.37 3.54", "Se 3.18 -0.37 1.57", "Se -1.39 2.91 1.53", "Se 2.02 2.91 -0.44", "Se 3.09 -0.35 -2.36", "Se -3.60 -0.35 1.49", "Se 0.92 -3.65 1.59", "Se -1.42 2.95 -2.45", "Zn 2.08 0.46 3.60", "Zn 0.90 3.77 1.57"]}}, "notes_on_the_results": {"doubts": ["The defect is hardly bound or is repelled, so the value is only that of the best place tried, 4 Å from the core's middle, and would tend to zero farther out."]}, "run_times": ["r²SCAN relaxation of the host alone in the dipole's cell, with a search for lower electronic states, in our DFT code (576 atoms): 45 s on one H100.", "a search of a defect's sites and shapes, with the learned potential PET-MAD, 2 runs (576 atoms): 192 to 217 s each on 16 vCPUs (Intel Xeon).", "r²SCAN relaxation of the defect in the dipole's cell, with a search for lower electronic states, in our DFT code, 27 runs (576 atoms): 44 to 161 s each on one H100.", "relaxations with a learned potential, and not DFT, 9 runs (576 atoms): 5 to 19 s each on one shared H100.", "r²SCAN relaxation of the host after the guest has left, in the dipole's cell, with a search for lower electronic states, in our DFT code, 7 runs (576 atoms): 46 to 74 s each on one H100.", "HSE06 single point of the defect in the dipole's cell, with a search for lower electronic states, in our DFT code, 3 runs (576 atoms): 110 to 113 s each on one H100.", "HSE06 single point of the host alone in the dipole's cell, with a search for lower electronic states, in our DFT code (576 atoms): 102 s on one H100.", "r²SCAN relaxation of carriers that the clean core traps, in the dipole's cell, with a search for lower electronic states, in our DFT code, 6 runs (576 atoms): 46 to 294 s each on one H100.", "HSE06 single point of carriers that the clean core traps, in the dipole's cell, with a search for lower electronic states, in our DFT code (576 atoms): 100 s on one H100.", "dielectric-dependent r²SCAN hybrid single point of the defect in the dipole's cell, with a search for lower electronic states, in our DFT code (576 atoms): 143 s on one H100.", "dielectric-dependent r²SCAN hybrid single point of the host alone in the dipole's cell, with a search for lower electronic states, in our DFT code (576 atoms): 134 s on one H100.", "r²SCAN relaxation of the host alone in the perfect supercell, with a search for lower electronic states, in our DFT code (576 atoms): 46 s on one H100.", "r²SCAN relaxation of the defect in the perfect supercell, with a search for lower electronic states, in our DFT code, 15 runs (576 atoms): 43 to 94 s each on one H100.", "HSE06 single point of the defect in the perfect supercell, with a search for lower electronic states, in our DFT code, 2 runs (576 atoms): 106 to 108 s each on one H100.", "HSE06 single point of the host alone in the perfect supercell, with a search for lower electronic states, in our DFT code (576 atoms): 96 s on one H100.", "dielectric-dependent r²SCAN hybrid single point of the defect in the perfect supercell, with a search for lower electronic states, in our DFT code (576 atoms): 137 s on one H100.", "dielectric-dependent r²SCAN hybrid single point of the host alone in the perfect supercell, with a search for lower electronic states, in our DFT code (576 atoms): 143 s on one H100."]}